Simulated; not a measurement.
{"material": "amorphous Nb₁O₁.₅₂N₀.₆₅ on 4H-SiC", "family": "amorphous insulators on GaN and silicon carbide", "design": {"channel": "4H-SiC", "host": "Nb", "guest": null, "share": 0.1, "nitrogen": 0.3}, "what": "one cell of amorphous Nb₁O₁.₅₂N₀.₆₅", "formula": "Nb32N20O50", "method": "Quenched from the melt with the learned potential PET-MAD, which also gave the vibrations, and relaxed with its cell in r²SCAN (our DFT code). The gap with vibrations is from one snapshot, so its difference from the gap at rest is noisy. A gap is at Γ. It passes over one filled level for every 20 anions, and up to as many empty ones that are spread over fewer than ten atoms. Our DFT code is version 0.2.0, and VASP is version 6.6.1, in our patched build r10. PET-MAD gives forces in two ways, as the gradient of its energy and by a quicker direct prediction, which needn't agree with it. This cell was quenched with the gradient, and the glasses in the method's own check against measurements with the direct forces. The optical permittivity is from r²SCAN in VASP.", "check_against_measurements": {"summary": "Barriers for holes were compared with 18 photoemission values from three groups, mostly of simple oxides on GaN. A change of insulator within one group's values was 0.63 eV off, against 1.03 eV for predicting no change, but among the metal oxides alone it was hardly better than predicting no change. Barriers for electrons failed the same check (1.6 eV off, no better than no change), and oxynitrides, the interface's own dipole and the other properties are unchecked.", "properties": {"barrier for holes": {"bar": "missed, with an error in a change of 0.63 eV, where 0.5 was allowed and predicting no change gives 1.03", "least_change_taken_as_resolved": "0.65 eV"}}, "failed": {"barrier for electrons": "an error in a change of 1.63 eV, against a bar of 0.50 and 1.60 for predicting no change"}}, "known_limit": "Against 12 measured cases on GaN and SiC, ten of this method's conduction edges were within about 0.8 eV, as often high as low. MgO's was about 3 eV too low, and that of an oxide of Al and Ti 1.5 eV too high. So a change in the barrier for electrons between insulators was no better than predicting none.", "caveats": ["By our own rule, a cell is partly crystallised if its cations' strongest Bragg peak is over half a perfect crystal's. Glassy ones have 0.15 to 0.4 of it, and some lie between.", "The hybrid's gaps of these glasses can miss those of real films by about 2 eV either way. Silica's is 9.9 eV against a measured 8.9 (Afanas'ev and Stesmans, 2000), and MgO's barriers on GaN are 2.3 eV for holes and 0.1 for electrons, against a measured 1.2 and 2.8 (Supardan and colleagues, 2019)."], "quench_ps": 13.8, "partly_crystallised": false, "density_g_cm3": 4.178, "optical_permittivity_zz": 5.568, "gap_ev": {"r2scan": 2.59, "hse06": 3.363, "dielectric_dependent_pbe0": 3.579, "dielectric_dependent_pbe0_with_vibrations": 3.403}, "cations": {"Nb": {"anions_around": 5.375, "median_bond_angstrom": 1.977}}, "largest_force_left_ev_angstrom": 0.044, "structure_from_learned_potential": {"lattice_angstrom": [[11.766, 0.0, 0.0], [0.0, 11.766, 0.0], [0.0, 0.0, 11.766]], "sites_fractional": [["O", 0.3552, 0.8576, 0.3884], ["Nb", 0.801, 0.3609, 0.2291], ["Nb", 0.5059, 0.2815, 0.4744], ["Nb", 0.0943, 0.7719, 0.926], ["O", 0.8773, 0.8167, 0.2596], ["O", 0.6206, 0.2022, 0.7798], ["O", 0.4864, 0.6532, 0.0075], ["Nb", 0.2548, 0.5322, 0.5018], ["Nb", 0.1185, 0.9603, 0.6877], ["O", 0.633, 0.5671, 0.5501], ["O", 0.9542, 0.4122, 0.241], ["N", 0.7558, 0.0854, 0.5789], ["Nb", 0.8904, 0.9891, 0.5448], ["Nb", 0.47, 0.5211, 0.8881], ["O", 0.71, 0.9864, 0.2264], ["O", 0.9757, 0.3158, 0.4704], ["O", 0.0956, 0.4757, 0.5021], ["O", 0.6318, 0.1225, 0.9866], ["Nb", 0.6733, 0.5123, 0.3962], ["O", 0.1343, 0.41, 0.9798], ["Nb", 0.277, 0.3479, 0.005], ["Nb", 0.5165, 0.6298, 0.6556], ["O", 0.6606, 0.9718, 0.7641], ["O", 0.8737, 0.4385, 0.8974], ["N", 0.1583, 0.8845, 0.3015], ["O", 0.8678, 0.5757, 0.5202], ["O", 0.4961, 0.9167, 0.9293], ["O", 0.5851, 0.1596, 0.4019], ["O", 0.22, 0.0561, 0.7502], ["Nb", 0.0208, 0.8763, 0.2066], ["N", 0.6663, 0.9215, 0.4244], ["O", 0.9442, 0.6896, 0.9302], ["Nb", 0.6337, 0.9262, 0.5962], ["N", 0.552, 0.2389, 0.1873], ["O", 0.0514, 0.8863, 0.8191], ["N", 0.8238, 0.8487, 0.5871], ["N", 0.1069, 0.2272, 0.2802], ["Nb", 0.0802, 0.1707, 0.1361], ["O", 0.426, 0.0928, 0.7927], ["O", 0.3626, 0.4163, 0.499], ["N", 0.0768, 0.7978, 0.0878], ["O", 0.2214, 0.1866, 0.0639], ["Nb", 0.7186, 0.8217, 0.302], ["O", 0.3633, 0.8177, 0.1208], ["O", 0.3531, 0.0543, 0.2172], ["N", 0.7891, 0.6438, 0.7425], ["Nb", 0.1945, 0.842, 0.4664], ["O", 0.2117, 0.4442, 0.3383], ["O", 0.6132, 0.3001, 0.5803], ["Nb", 0.3635, 0.0673, 0.6413], ["O", 0.3511, 0.5944, 0.3734], ["N", 0.2579, 0.8054, 0.8982], ["Nb", 0.8292, 0.5939, 0.887], ["N", 0.4256, 0.6852, 0.8064], ["O", 0.0753, 0.3113, 0.7959], ["N", 0.706, 0.5089, 0.2235], ["O", 0.561, 0.4376, 0.0038], ["N", 0.8512, 0.1997, 0.8078], ["N", 0.5412, 0.4215, 0.3784], ["Nb", 0.3876, 0.4577, 0.3035], ["N", 0.5465, 0.5027, 0.7536], ["N", 0.1466, 0.6268, 0.8548], ["O", 0.3799, 0.275, 0.3304], ["O", 0.0154, 0.0239, 0.1454], ["O", 0.8253, 0.3573, 0.6417], ["Nb", 0.5951, 0.2723, 0.0415], ["Nb", 0.3149, 0.9025, 0.2459], ["Nb", 0.5673, 0.0566, 0.854], ["Nb", 0.7201, 0.0729, 0.3552], ["N", 0.6116, 0.7665, 0.6347], ["O", 0.3729, 0.6523, 0.5879], ["Nb", 0.4073, 0.7909, 0.9558], ["O", 0.4272, 0.2401, 0.0079], ["N", 0.2324, 0.5279, 0.6776], ["Nb", 0.9449, 0.2935, 0.8855], ["O", 0.2438, 0.9871, 0.5531], ["Nb", 0.0686, 0.3661, 0.3511], ["O", 0.0057, 0.4994, 0.7111], ["N", 0.329, 0.4407, 0.8771], ["Nb", 0.609, 0.5973, 0.1247], ["O", 0.8831, 0.0258, 0.3888], ["O", 0.9944, 0.0555, 0.655], ["Nb", 0.3919, 0.2159, 0.1819], ["N", 0.33, 0.3835, 0.1498], ["O", 0.7167, 0.6902, 0.394], ["O", 0.9736, 0.2384, 0.0412], ["O", 0.6257, 0.7463, 0.1901], ["O", 0.2051, 0.8073, 0.6581], ["O", 0.7131, 0.6172, 0.9927], ["Nb", 0.7436, 0.2184, 0.6823], ["O", 0.7768, 0.3983, 0.4004], ["O", 0.4771, 0.5481, 0.2004], ["O", 0.7914, 0.2122, 0.2817], ["Nb", 0.7671, 0.6951, 0.5952], ["Nb", 0.9412, 0.4473, 0.577], ["Nb", 0.2699, 0.6854, 0.7433], ["N", 0.4823, 0.9736, 0.5938], ["O", 0.0513, 0.8966, 0.5218], ["O", 0.3882, 0.2015, 0.5645], ["O", 0.1777, 0.6899, 0.466], ["O", 0.7509, 0.325, 0.08], ["Nb", 0.1473, 0.4716, 0.803]]}, "structure_after_r2scan": {"lattice_angstrom": [[11.87, -0.13, 0.004], [-0.13, 11.613, -0.121], [0.004, -0.121, 11.688]], "sites_fractional": [["O", 0.3537, 0.8632, 0.3883], ["Nb", 0.8028, 0.3603, 0.2211], ["Nb", 0.5095, 0.2774, 0.4692], ["Nb", 0.0981, 0.7766, 0.9308], ["O", 0.8803, 0.805, 0.2562], ["O", 0.6127, 0.2016, 0.7661], ["O", 0.4846, 0.6442, 0.0042], ["Nb", 0.2506, 0.5341, 0.5001], ["Nb", 0.12, 0.9696, 0.6953], ["O", 0.6338, 0.5658, 0.5487], ["O", 0.9551, 0.4139, 0.2397], ["N", 0.7614, 0.0875, 0.5643], ["Nb", 0.897, 0.9884, 0.5465], ["Nb", 0.4666, 0.5124, 0.8802], ["O", 0.7193, 0.9803, 0.2297], ["O", 0.9743, 0.3107, 0.4705], ["O", 0.089, 0.4813, 0.4963], ["O", 0.6195, 0.1177, 0.9688], ["Nb", 0.6766, 0.5111, 0.3939], ["O", 0.1364, 0.4232, 0.9938], ["Nb", 0.2688, 0.3486, 0.0102], ["Nb", 0.5098, 0.6281, 0.6516], ["O", 0.6864, 0.9771, 0.758], ["O", 0.8803, 0.4516, 0.9068], ["N", 0.1552, 0.8878, 0.3097], ["O", 0.8655, 0.5761, 0.5205], ["O", 0.5005, 0.9102, 0.9117], ["O", 0.5868, 0.1529, 0.3991], ["O", 0.2137, 0.0819, 0.751], ["Nb", 0.0222, 0.8688, 0.2109], ["N", 0.6608, 0.9164, 0.4255], ["O", 0.9438, 0.712, 0.9245], ["Nb", 0.6391, 0.9265, 0.5984], ["N", 0.5541, 0.231, 0.1815], ["O", 0.0661, 0.9038, 0.8353], ["N", 0.8263, 0.8481, 0.5858], ["N", 0.1, 0.2224, 0.2758], ["Nb", 0.0757, 0.163, 0.131], ["O", 0.4148, 0.1102, 0.8136], ["O", 0.3599, 0.4218, 0.4979], ["N", 0.0926, 0.7912, 0.0937], ["O", 0.2142, 0.1863, 0.0553], ["Nb", 0.7208, 0.8203, 0.3], ["O", 0.3674, 0.816, 0.119], ["O", 0.3451, 0.051, 0.2113], ["N", 0.787, 0.6388, 0.7421], ["Nb", 0.2008, 0.8471, 0.4743], ["O", 0.2107, 0.4383, 0.3407], ["O", 0.6179, 0.3001, 0.5735], ["Nb", 0.3666, 0.0822, 0.6602], ["O", 0.3467, 0.5971, 0.3706], ["N", 0.2651, 0.7994, 0.8966], ["Nb", 0.831, 0.6049, 0.8895], ["N", 0.4281, 0.6808, 0.8023], ["O", 0.0698, 0.31, 0.8161], ["N", 0.7069, 0.5023, 0.216], ["O", 0.5634, 0.4358, 0.996], ["N", 0.8403, 0.2079, 0.8093], ["N", 0.5415, 0.4203, 0.3766], ["Nb", 0.386, 0.4551, 0.3077], ["N", 0.531, 0.4926, 0.7379], ["N", 0.1425, 0.6259, 0.8575], ["O", 0.3812, 0.2711, 0.3302], ["O", 0.0133, 0.0124, 0.1414], ["O", 0.8203, 0.3591, 0.6378], ["Nb", 0.5924, 0.2661, 0.0333], ["Nb", 0.309, 0.8988, 0.2441], ["Nb", 0.5639, 0.049, 0.8294], ["Nb", 0.7283, 0.074, 0.3601], ["N", 0.6117, 0.7667, 0.6327], ["O", 0.367, 0.6596, 0.5865], ["Nb", 0.4122, 0.7866, 0.9555], ["O", 0.4241, 0.2432, 0.0102], ["N", 0.2294, 0.5279, 0.6771], ["Nb", 0.9347, 0.299, 0.8966], ["O", 0.2597, 0.9827, 0.5701], ["Nb", 0.065, 0.3642, 0.3495], ["O", 0.008, 0.4894, 0.7096], ["N", 0.3243, 0.4323, 0.8738], ["Nb", 0.6065, 0.5914, 0.1208], ["O", 0.8872, 0.0155, 0.3871], ["O", 0.9908, 0.0564, 0.6683], ["Nb", 0.396, 0.2124, 0.1775], ["N", 0.3324, 0.3823, 0.1536], ["O", 0.7203, 0.6859, 0.3918], ["O", 0.9662, 0.2368, 0.0477], ["O", 0.6274, 0.7436, 0.1886], ["O", 0.1966, 0.8066, 0.6652], ["O", 0.7127, 0.6248, 0.9893], ["Nb", 0.7416, 0.2188, 0.6773], ["O", 0.7805, 0.399, 0.3939], ["O", 0.4822, 0.5467, 0.2054], ["O", 0.7877, 0.2102, 0.2804], ["Nb", 0.7639, 0.6923, 0.5954], ["Nb", 0.9388, 0.4469, 0.5739], ["Nb", 0.2689, 0.6868, 0.745], ["N", 0.4967, 0.9908, 0.6409], ["O", 0.0588, 0.91, 0.5275], ["O", 0.3933, 0.2071, 0.5691], ["O", 0.1776, 0.694, 0.4671], ["O", 0.7504, 0.3181, 0.0714], ["Nb", 0.1468, 0.4709, 0.8072]]}, "run_times": ["r²SCAN and HSE06 on the channel's crystal in our DFT code (8 atoms): 8 s on 16 vCPUs (Intel Xeon).", "melt and quench of the insulator on the channel with PET-MAD, 10 runs (277 atoms): 1,302 to 1,869 s each on 16 vCPUs (AMD EPYC).", "r²SCAN relaxation of the stack in our DFT code, 10 runs (373 atoms): 352 to 1,340 s each on 16 vCPUs (AMD EPYC, Intel Xeon).", "melt, quench and vibrations of the glass with PET-MAD, on its energy's gradient, 6 runs (102 atoms): 2,019 to 2,619 s each on 4 vCPUs (Intel Xeon).", "r²SCAN relaxation of the glass in our DFT code, 6 runs (102 atoms): 209 to 854 s each on 16 vCPUs (AMD EPYC, Intel Xeon).", "levels of the glass in our DFT code, once with HSE06 and twice with dielectric-dependent PBE0, 6 runs (102 atoms): 302 to 811 s each on 16 vCPUs (AMD EPYC, Intel Xeon)."]}